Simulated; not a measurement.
{"fragment": "Ni(dmap)2", "formula": "NiC10H24N2O2", "covered_by": "Al(CH3)*, 8 in the cell, or 4.9 a nm²", "abbreviations": {"dmap": "1-dimethylamino-2-propoxide, C5H12NO"}, "face": "NiAl(110)", "about": "Part of a network of reactions for the thermal atomic layer deposition of NiAl on itself. The slab was cut from the crystal at rev-vdW-DF2's lattice (a = 2.881 Å), and is 6.2 Å thick, with its lowest 50% of atoms held and Al and Ni outermost. In rev-vdW-DF2 it had the lowest surface energy of 8 endings of 5 low-index faces that aren't polar, each in its smallest cell, at chemical potentials midway between those of the film's equilibria with its two neighbouring solids. In rev-vdW-DF2's tests of this slab with Cl, CO and an adatom, a finer k-mesh than the energies' moved an energy of adsorption by up to 0.02 eV (1.2%), a wider cell (where the site was the same) by 0.01 eV (1.1%), and more held layers by 0.04 eV (2.9%), where the percentages are of those energies' mean size.", "method": "Plane-wave PAW DFT in our DFT code. rev-vdW-DF2 made the structures and vibrations, from starts that learned potentials proposed, and r²SCAN+rVV10, optB88-vdW and RPBE are single points on those structures. optB88-vdW is close kin to rev-vdW-DF2, so their agreement shows little. RPBE has no dispersion, so it binds large fragments too weakly, to the slab and to each other. A star marks what is adsorbed. Energies are electronic, with no zero-point energy unless they say so. PET-MAD ran with D3 dispersion. The slab is Al56Ni56, with its lowest 56 atoms held, in a cell of 1.64 nm² by 27.5 Å, with a dipole correction. Its k-mesh is 2×2 shifted for structures and 3×3 for energies, which are extrapolated from a Gaussian smearing of 0.2 eV. Each energy had a search for lower electronic states. rev-vdW-DF2's also tested for a magnet, and the other methods have spin only where it found one. In a bond or a structure the slab's atoms are marked (s) and the layer's (l), and z is from the slab's highest atom under the layer alone. Atoms count as bonded within 1.22 times the sum of their covalent radii plus 0.1 Å, and hollows of different stacking aren't told apart. Wavenumbers are with the slab held still, so by the reduced mass the stretch of a bond to one of its atoms is too low, by up to about half where that atom is much the lighter. The layer is held still too, so the stretch of a heavy atom's bond to one of its light atoms can be several times too low. The layer's copies are spectators, and whatever the equation names is added to them. Every structure has that same count, which stay whole on the slab but are arranged anew, and its energy is taken against the layer alone, as its own search arranged it, which needn't be the lowest way. What is added can squeeze the spectators into the rest of a small cell, which can cost more than on a wide face at this coverage. Only a metal atom that is added, bare or in a complex, may bond to spectators, and not if one of its ligands is their like. Any other bond to one counts as another species, and so as another step. Whether such a layer would form, or last at a process's temperature, isn't tested here.", "the_layer_alone_in_rev-vdW-DF2": {"copies_by_their_bonds": {"Al to 2 Al and 2 Ni": 8}}, "known_errors": ["Against 9 binding energies of H, O and small molecules on Ru, Rh and Ir, derived from measurements, the mean absolute error was 0.33 eV (29% of the mean size) in rev-vdW-DF2, 0.49 (43%) in r²SCAN+rVV10, 0.33 (29%) in optB88-vdW and 0.29 (25%) in RPBE. In rev-vdW-DF2, all of them were too strong. RPBE's error is mostly that of NH₃ and two alkanes, which it binds too weakly or not at all. In rev-vdW-DF2, 7 differences between them of over 0.2 eV (0.61 on average) were 25% off, and 100% had the right sign. So rev-vdW-DF2 missed our pass mark (0.2 eV and 25%, with differences under 50% off and 85% right in sign). Trends between faces are barely tested. No measured case had a halogen, a precursor or a large ligand, or was on Mo or a compound.", "In all 26 whole reactions that were checked against tabulated enthalpies (of metal halides, carbonyls and RuO₄), all four methods put the way from the gaseous precursor to the film too far uphill, by a mean 1.6 to 1.9 eV a molecule (47% to 57% of the mean size). Their spread doesn't show this error, and how it's shared among the steps is unknown.", "That check is of clean faces. Among spectators only two values were checked, water's binding among O on Ru and CO's barrier to burning among O on Rh (with 0.44 of a layer, against the measured 0.5), and the mean absolute error was 0.18 eV (20% of the mean size) in rev-vdW-DF2, 0.33 (37%) in r²SCAN+rVV10, 0.18 (21%) in optB88-vdW and 0.27 (30%) in RPBE. These are too few for a pass.", "A lower arrangement may exist. A fragment that is no step's reactant has seldom had such a start.", "Of 161 random states and tops on covered faces, a search twice as long from another seed found one lower by over 0.1 eV for 29 (18%), by 1.12 eV at most, and only a higher one for 25. It found one for 1 of the 2 that had none.", "In 14 random cases with no spin in the narrower cells, VASP's r²SCAN+rVV10 gave the saddles' heights over their two ends within 0.008 eV of this program's on average (1.0% of their mean size), and 0.04 eV at worst."], "search": "The learned potential PET-MAD relaxed 56 starts, and then 32 changes to the lowest. The starts brought the free molecule down onto the layer or into a hole in it, or took its poses from the clean face, so a lower form may lie behind a barrier. One more had DFT's state on the clean face, held while the spectators settled. Another learned potential relaxed the lowest again. DFT relaxed 5 of the proposed structures.", "reaction": "Ni(dmap)2(g) → Ni(dmap)2*", "its_energy_eV": {"covered": {"rev-vdW-DF2": -1.12, "r²SCAN+rVV10": -1.3, "optB88-vdW": -1.49, "RPBE": 1.89, "range": "3.38 eV, 233% of their mean size (0.37 eV without RPBE)", "signs": "differ, but only by RPBE's"}, "clean": {"rev-vdW-DF2": -2.03, "r²SCAN+rVV10": -2.5, "optB88-vdW": -2.34, "RPBE": -0.29}}, "rise_from_the_clean_face_eV": {"rev-vdW-DF2": 0.91, "r²SCAN+rVV10": 1.19, "optB88-vdW": 0.85, "RPBE": 2.18, "range": "1.33 eV, 104% of their mean size (0.34 eV without RPBE)", "signs": "agree"}, "in_rev-vdW-DF2": {"bonded": "O to 1 Al", "bonded_on_the_clean_face": "O to 1 Al (×2)", "bonds_to_the_slab_Å": {"O8–Al(s)": [1.91]}, "own_bonds_Å": {"C2–C6": 1.52, "Ni1–O8": 1.96, "C6–O8": 1.45, "C6–C9": 1.52, "Ni1–N12": 1.95, "C9–N12": 1.5, "N12–C13": 1.49, "N12–C17": 1.48, "C21–C25": 1.52, "Ni1–O27": 1.82, "C25–O27": 1.41, "C25–C28": 1.52, "Ni1–N31": 1.92, "C28–N31": 1.5, "N31–C32": 1.48, "N31–C36": 1.48}, "bader_charge_e": -0.19, "bader_charges_e": {"Ni1": 0.86, "C2": 0.01, "C6": 0.45, "O8": -1.24, "C9": 0.27, "N12": -0.91, "C13": 0.29, "C17": 0.29, "C21": 0.03, "C25": 0.55, "O27": -1.01, "C28": 0.28, "N31": -0.92, "C32": 0.28, "C36": 0.26}, "work_function_eV": {"the_layer_alone": 4.13, "with_it": 3.65}, "to_the_nearest_spectators_Å": ["H33–H(l) 2.00", "H4–H(l) 2.03", "H18–H(l) 2.17"], "structure_Å": "Ni1 0.00 0.00 4.06; C2 3.00 0.39 3.92; H3 3.35 1.31 3.42; H4 3.88 -0.11 4.36; H5 2.31 0.68 4.72; C6 2.32 -0.52 2.91; H7 3.00 -0.65 2.03; O8 1.09 0.09 2.44; C9 1.93 -1.89 3.40; H10 1.58 -2.47 2.53; H11 2.77 -2.44 3.87; N12 0.79 -1.76 4.36; C13 1.28 -1.91 5.76; H14 2.09 -1.20 5.95; H15 1.66 -2.94 5.90; H16 0.45 -1.71 6.44; C17 -0.26 -2.76 4.12; H18 0.13 -3.77 4.30; H19 -0.60 -2.69 3.07; H20 -1.10 -2.56 4.79; C21 -1.85 0.92 7.50; H22 -2.30 -0.01 7.87; H23 -2.49 1.76 7.83; H24 -0.85 1.03 7.94; C25 -1.75 0.87 5.98; H26 -2.79 0.79 5.58; O27 -0.98 -0.24 5.58; C28 -1.08 2.10 5.40; H29 -1.71 3.01 5.42; H30 -0.15 2.29 5.95; N31 -0.71 1.78 3.99; C32 0.25 2.78 3.48; H33 -0.23 3.78 3.49; H34 1.14 2.80 4.11; H35 0.53 2.54 2.44; C36 -1.91 1.76 3.13; H37 -1.62 1.46 2.11; H38 -2.36 2.77 3.10; H39 -2.65 1.05 3.52; Al(s) 0.84 0.13 0.55; H(l) -0.46 5.64 4.19; H(l) 5.75 0.26 3.66; H(l) -1.51 -5.16 4.03"}, "doubts": ["Some of these results are doubtful; see the notes after them."], "notes_on_the_results": {"doubts": ["In rev-vdW-DF2 1 of 5 starts of Ni(dmap)2* didn't stay as they were. The lowest of those bonded to a spectator, or changed or pushed off one, 0.38 eV below the given state, which may be short-lived."]}, "run_times": ["a search for a fragment's layers with the learned potential PET-MAD (212 atoms): 3,991 s on 16 vCPUs (AMD EPYC).", "anneals by molecular dynamics, and relaxations with a learned potential, and not DFT (152 atoms): 133 s on one shared H100.", "relaxations with a learned potential, and not DFT, 2 runs (152 to 191 atoms): 2 s each on one shared H100.", "rev-vdW-DF2 relaxation of a slab in our DFT code, 10 runs (152 to 191 atoms): 267 to 1,946 s each on 16 vCPUs (AMD EPYC, Intel Xeon).", "rev-vdW-DF2 single point on a slab in our DFT code, with a search for lower electronic states, 4 runs (152 to 191 atoms): 59 to 816 s each on 16 vCPUs (AMD EPYC, Intel Xeon).", "a search for a fragment's poses with the learned potential PET-MAD (151 atoms): 1,405 s on 16 vCPUs (AMD EPYC).", "a search for a fragment's poses among spectators with the learned potential PET-MAD (191 atoms): 900 s on 16 vCPUs (Intel Xeon).", "a search for spectators' places around a held fragment with the learned potential PET-MAD (191 atoms): 281 s on 16 vCPUs (Intel Xeon).", "r²SCAN+rVV10 single point on a slab in our DFT code, with a search for lower electronic states, 2 runs (152 to 191 atoms): 956 to 1,328 s each on 16 vCPUs (Intel Xeon).", "optB88-vdW single point on a slab in our DFT code, with a search for lower electronic states, 2 runs (152 to 191 atoms): 154 to 196 s each on 16 vCPUs (AMD EPYC, Intel Xeon).", "RPBE single point on a slab in our DFT code, with a search for lower electronic states, 2 runs (152 to 191 atoms): 79 to 104 s each on 16 vCPUs (AMD EPYC).", "rev-vdW-DF2 force constants of an adsorbate by finite differences in our DFT code, 7 runs (191 atoms): 1,220 to 2,861 s each on 16 vCPUs (AMD EPYC, Intel Xeon)."]}